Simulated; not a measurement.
{"material": "amorphous Mo₇₇Fe₂₃", "nominal_atomic_percent": {"Fe": 23.0, "Mo": 77.0}, "how_its_cells_were_made": "The learned potential PET-OMat-S 1.0 cooled 6 melts of about 100 atoms (starting temperature 2100 to 2200 K) at 16 to 150 K/ps, with its pressure corrected to DFT's, to 45% of their starting temperature, and then to 300 K in a few ps. VASP, in r²SCAN at one k-point, with collinear spin from a ferromagnetic start, then relaxed each glass's atoms and volume at 0 K. So fast a quench leaves more disorder than a real glass has, and the composition may really crystallise or unmix.", "cell": "Number 3 of 6. One cell's values scatter about the glass's.", "atoms_in_the_cell": {"Fe": 23, "Mo": 77}, "structure": {"method": "A learned potential's quench, relaxed in r²SCAN by VASP.", "cubic_cell_side_angstrom": 11.454, "positions_angstrom": {"Fe": [[6.0, 7.43, 7.89], [3.92, 2.43, 8.19], [3.96, 2.64, 5.28], [6.13, 8.03, 10.71], [1.47, 8.53, 2.83], [0.74, 5.24, 5.92], [1.46, 1.98, 8.79], [11.42, 2.12, 2.4], [9.27, 5.7, 1.69], [8.94, 0.38, 6.08], [3.27, 0.59, 0.74], [8.5, 5.62, 4.28], [7.59, 6.75, 0.55], [4.79, 4.18, 10.09], [1.98, 5.95, 2.63], [5.1, 0.47, 7.72], [3.58, 1.17, 3.08], [8.8, 9.78, 4.83], [7.25, 0.34, 4.34], [8.98, 6.79, 7.99], [11.37, 3.68, 7.8], [0.34, 4.13, 10.16], [1.28, 3.97, 3.9]], "Mo": [[4.95, 2.85, 1.0], [4.75, 0.13, 5.06], [5.46, 1.1, 10.47], [6.88, 5.82, 9.54], [8.01, 8.64, 9.18], [7.69, 7.48, 5.78], [8.16, 2.89, 4.79], [3.96, 9.44, 6.96], [9.2, 4.3, 9.11], [10.07, 0.24, 0.94], [5.2, 5.89, 0.71], [2.84, 5.02, 0.24], [5.75, 0.15, 1.83], [1.75, 7.59, 5.27], [10.93, 8.34, 9.66], [4.8, 4.78, 7.48], [6.08, 9.36, 4.15], [1.06, 9.27, 7.19], [9.86, 3.21, 0.36], [3.14, 5.25, 5.26], [2.5, 8.88, 9.52], [11.41, 7.3, 1.14], [5.8, 2.3, 3.52], [7.24, 4.27, 2.34], [4.95, 7.38, 5.68], [10.57, 1.85, 9.53], [1.56, 1.23, 4.58], [6.35, 2.05, 6.33], [2.87, 9.88, 4.71], [9.21, 8.83, 0.45], [3.03, 7.66, 0.79], [9.94, 3.82, 3.23], [9.95, 0.66, 3.77], [6.54, 2.99, 8.77], [2.53, 0.31, 6.92], [8.93, 2.42, 7.49], [4.13, 4.41, 2.97], [7.61, 0.12, 8.4], [0.04, 10.34, 5.1], [11.11, 6.23, 3.66], [7.23, 10.54, 11.21], [6.76, 10.03, 6.55], [0.7, 10.87, 9.2], [0.05, 6.64, 7.88], [3.69, 9.98, 2.3], [8.64, 7.86, 3.04], [4.33, 9.88, 11.32], [3.13, 0.13, 9.59], [2.24, 2.79, 1.9], [0.95, 9.74, 0.33], [10.59, 9.45, 2.77], [9.74, 6.12, 10.68], [7.34, 4.92, 6.95], [9.75, 10.72, 10.08], [7.97, 1.8, 1.99], [6.33, 6.62, 3.17], [4.18, 6.78, 9.7], [1.26, 6.66, 10.37], [1.93, 3.0, 6.5], [2.77, 6.89, 7.55], [8.19, 1.58, 10.44], [8.08, 10.47, 2.4], [0.79, 1.25, 11.41], [10.36, 7.71, 5.59], [2.87, 2.66, 10.65], [3.89, 7.39, 3.32], [6.04, 8.63, 1.62], [5.85, 4.73, 4.88], [9.67, 9.55, 7.36], [7.19, 3.94, 11.27], [2.4, 4.6, 8.67], [11.29, 0.76, 7.04], [10.88, 2.68, 5.37], [1.19, 11.26, 2.45], [5.49, 9.85, 9.09], [0.33, 4.65, 1.25], [9.75, 4.94, 6.23]]}}, "density": {"method": "The volume that VASP's r²SCAN gave after the learned potential's quench.", "known_error": "Against 31 measured amorphous metals it was 3% high on average, and its root-mean-square error in a change was 9%.", "g_per_cm3": 9.58}}